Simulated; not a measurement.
{"title": "Electromigration: the electrons' wind on Al as it jumps into a vacancy of Al4Ca", "method": "Plane-wave PAW DFT, at 570 eV with a Fermi–Dirac smearing of 0.1 eV and no spin–orbit coupling, in a cell of 135 sites at the cold lattice. r²SCAN relaxed this named jump's ends, from shaken starts, and its path, by a nudged elastic band of five images that also tried three routes to the side, and searched its start and top for lower electronic states. Other routes through the crystal weren't searched here. On a spline through that band, and with no further relaxation, 9 images (half of them by symmetry) gave self-consistent Hamiltonians on 4×4×4 k-points, which the program projected on s, p and d orbitals on 2×2×2. The highest energy is that of a parabola through the top three. The wind is from our own script, and not from that program. It sets each Hamiltonian into the infinite crystal, solves for the scattered waves at the Fermi level (broadened by 0.06 eV) to all orders, fills them as a current would with one relaxation time for all, and sums their work on the atom and its yielding neighbours. Between images it interpolates the Hamiltonians by a cubic, and takes more points of that wherever the force peaks. PBEsol, RPBE and LAK take the same path, scaled to each one's own volume of the crystal, and start from the same spin state. This is a jump in the bulk, whereas atoms in a thin line mostly move along its boundaries and faces. LAK's energies aren't given.", "our tests": "From cells of 64 sites to ones of 108 or 125, r²SCAN's K changed by 1 to 11% for the own atoms of Al, Cu and Mo, by 9 µΩ·cm (over half of a value near zero) for Rh's, and by 40% for Ni in NiAl. From about 100 sites to twice as many, it changed by 7% for that jump and by 4% for one of Al in CuAl2. Twice as many images changed it by 2% or less for Mn in Cu and Nb in Al3Nb, by 3 and 12 µΩ·cm (17% and nearly all, of values near zero) for Ir in IrAl and Rh in RhSi, and by 6 to 48% for Co in Cu, Rh, Ir, W and Co2Si, whose electronic state seems to switch on the way. A band of 11 images changed it by at most 5% in five crooked jumps, and twice the broadening raised Mo's by 11%. On unrelaxed jumps in PBEsol, a rough second route through the program's own linear response gave the force at the top within about 15% in Cu and Al and 35% in Mo. The single relaxation time is untested, and matters most where electrons and holes nearly cancel.", "lab check": "This method missed its lab check. Against 14 firmly measured effective charges times resistivities, nearly all in noble or simple metals, the main method had the wrong sign in 1 (sodium, whose cold cell distorted), and erred by a factor of 1.7 on average, with a wrong sign counted as tenfold. Against 14 less certain ones it had the wrong sign in 4, and the factor was 3.3. In transition metals its sign was wrong in 3 of 4. Most measurements include the direct force, and laboratories differ severalfold. We found none for Ru, Mo, Rh, Ir, W or a compound.", "host": {"formula": "Al4Ca", "structure": "space group I4/mmm", "space group": "I4/mmm (139)", "a, b and c in r²SCAN, Å": [4.331, 4.331, 11.203]}, "jump": {"sites": "from the Al site 4e to another", "length, Å": 2.55, "in units of a, b and c": [0.0, 0.0, 0.23], "its path, in r²SCAN": "With its copies this jump leads only among a few sites, so it carries no matter by itself."}, "result": {"about": "K is the current's work over the whole jump, divided by the jump's length, the charge e and the current density. It's negative where the atom is pushed along the electrons' flow, towards the anode, and K over the metal's resistivity is the wind's part of this jump's effective charge Z*. The field's direct force isn't in it. An element's measured Z* combines all the jumps that carry it through the crystal, and a solute's also has the flow of vacancies around it.", "the wind's coefficient K, in µΩ·cm, for a current along the jump": {"r²SCAN": -227, "PBEsol": -174, "RPBE": -212, "LAK": -251}, "K with the Fermi level 0.05 eV lower and higher, in r²SCAN": [-234, -227], "direction": "As calculated, with the current along the jump, the wind pushes it along the electrons' flow in each method, and their range is 36% of their mean. This record's doubts may reach the sign too.", "the size of its mean force at 10 MA/cm², in r²SCAN, eV/µm": 0.23, "the highest energy over the start, with no current, eV": {"r²SCAN": 0.33, "PBEsol": 0.05, "RPBE": 0.2}, "rates": {"about": "The common logarithm of (kT/h) exp(−E/kT), per second, for this jump once the vacancy is there, with the highest energy as E. The prefactor is assumed, so it may be a power of ten or two off. In our tests, larger cells changed such barriers by up to 7%, or by up to about 2.5 powers of ten at 105 °C.", "105 °C": {"r²SCAN": 8.5, "PBEsol": 12.2, "RPBE": 10.2}, "400 °C": {"r²SCAN": 10.7, "PBEsol": 12.8, "RPBE": 11.6}}}, "along the path, in r²SCAN": {"the atom's progress along the jump at each image, Å": [0.31, 0.48, 0.7, 0.98, 1.27, 1.57, 1.84, 2.07, 2.24], "energy at each image, eV": [0.0, 0.03, 0.12, 0.26, 0.32, 0.26, 0.12, 0.03, 0.0], "K in each stretch between images, µΩ·cm": [-304, -316, -304, -276, -276, -306, -316, -304], "its nearest atoms in r²SCAN, Å": {"at the start": ["4 Al at 2.72", "3 Ca at 3.21", "1 Ca at 3.22"], "at the top": ["4 Ca at 3.16", "2 Al at 3.23", "6 Al at 3.24"]}, "the whole defect's resistivity, µΩ·cm per at.%": {"by our script, with Ziman's formula, along the jump": {"at the start": 56.5, "at the middle image": 31.2}, "at the start, as a mean over directions": {"by that formula": 29.3, "by the program's own solver, in r²SCAN": 17.1}}}, "doubts": ["Some of these results are doubtful; see the notes after them."], "series": ["The electrons' wind on the host atoms in conductors for wiring"], "structures, in r²SCAN": {"crystal": {"primitive vectors, Å": [[-4.331, 0.0, 0.0], [0.0, 4.331, 0.0], [2.1655, -2.1655, -5.6017]], "atoms, Å": ["Ca 0 0 0", "Al -2.1655 0 -2.8009", "Al -2.1655 2.1655 -1.2737", "Al 0 0 -4.3281", "Al 0 2.1655 -2.8009"], "supercell, in primitive vectors": [[3, 0, 0], [0, 3, 0], [0, 0, 3]]}, "the jump's two sites, Å": [[-2.1655, 2.1655, -1.2737], [-2.1655, 2.1655, 1.2737]], "the atom and its nearest at the start, from its first site": ["Al 0.005 0.006 0.308", "Al -0.004 2.074 -1.464", "Al -0.003 -2.063 -1.463", "Al -2.063 -0.003 -1.466", "Al 2.073 -0.002 -1.466", "Ca 2.169 2.169 1.276", "Ca 2.168 -2.166 1.276", "Ca -2.167 2.169 1.277", "Ca -2.164 -2.166 1.277", "Al 0.001 1.984 3.944", "Al 1.988 0.001 3.95", "Al 0.004 -1.992 3.948", "Al -1.995 0.003 3.954", "Al -4.302 0.005 0", "Al 0.007 4.314 -0.001", "Al 0.007 -4.303 0", "Al 4.314 0.004 0", "Al 2.146 2.148 -3.042", "Al 2.146 -2.153 -3.04", "Al -2.155 2.146 -3.041", "Al -2.153 -2.154 -3.04"], "the atom and its nearest at the top, from its first site": ["Al 0 0 1.274", "Ca 2.235 -2.235 1.273", "Ca 2.234 2.235 1.274", "Ca -2.234 -2.235 1.274", "Ca -2.235 2.235 1.274", "Al -0.002 -1.965 -1.286", "Al 0.002 1.965 3.834", "Al 0.003 -1.974 3.837", "Al -0.003 1.974 -1.29", "Al 1.97 0 3.842", "Al -1.97 0 -1.294", "Al 1.977 -0.001 -1.297", "Al -1.977 0.001 3.844", "Al -0.006 4.308 2.553", "Al 0.007 -4.308 -0.006", "Al -4.309 0.006 -0.005", "Al 4.309 -0.006 2.553", "Al 0.007 4.316 -0.006", "Al -0.007 -4.316 2.553", "Al -4.316 -0.006 2.553", "Al 4.316 0.006 -0.005"]}, "notes_on_the_results": {"doubts": ["Our script's resistivity of the defect at rest is 71% above that of the program's own solver, so its models or its single relaxation time may not suit this case."]}, "run_times": ["r²SCAN relaxation of the perfect crystal (5 atoms): 16 s on 8 vCPUs (Intel Xeon).", "r²SCAN relaxations and nudged elastic band in the DFT code (134 atoms): 4,412 s on 16 vCPUs (Intel Xeon 6975P-C).", "r²SCAN single points along a jump, with their models in local orbitals, in the DFT code (134 atoms): 2,425 s on 32 vCPUs (AMD EPYC 9755).", "PBEsol stresses of the perfect crystal, for its volume, in the DFT code (5 atoms): 29 s on 8 vCPUs (AMD EPYC).", "PBEsol single points along a jump, with their models in local orbitals, in the DFT code (134 atoms): 884 s on 32 vCPUs (AMD EPYC).", "RPBE stresses of the perfect crystal, for its volume, in the DFT code (5 atoms): 29 s on 8 vCPUs (AMD EPYC).", "RPBE single points along a jump, with their models in local orbitals, in the DFT code (134 atoms): 2,583 s on 32 vCPUs (AMD EPYC 9755).", "LAK stresses of the perfect crystal, for its volume, in the DFT code (5 atoms): 31 s on 8 vCPUs (AMD EPYC).", "LAK single points along a jump, with their models in local orbitals, in the DFT code (134 atoms): 1,177 s on 32 vCPUs (Intel Xeon).", "r²SCAN residual resistivity in the DFT code (134 atoms): 139 s on 16 vCPUs (AMD EPYC)."]}